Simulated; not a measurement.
{"fragment": "Ti(CH3CH(CH2)CH3)I3", "formula": "TiC4H9I3", "abbreviations": {"CH3CH(CH2)CH3": "isobutyl, C4H9"}, "face": "Al₃Ti(110)", "about": "Part of a network of reactions for the thermal atomic layer deposition of Al3Ti on itself. The slab was cut from the crystal at rev-vdW-DF2's lattice (a = 3.833, c = 8.610 Å), and is 8.1 Å thick, with its lowest 57% of atoms held and Al outermost. In rev-vdW-DF2 it had the lowest surface energy of 23 endings of 9 low-index faces that aren't polar, each in its smallest cell, at chemical potentials midway between those of the film's equilibria with its two neighbouring solids. In rev-vdW-DF2's tests of this slab with Cl, CO and an adatom, a finer k-mesh than the energies' moved an energy of adsorption by up to 0.03 eV (1.9%), a wider cell (where the site was the same) by 0.007 eV (0.5%), and more held layers by 0.07 eV (4.5%), where the percentages are of those energies' mean size.", "method": "Plane-wave PAW DFT. rev-vdW-DF2 made the structures and vibrations, from starts that learned potentials proposed, and r²SCAN+rVV10, optB88-vdW and RPBE are single points on those structures. optB88-vdW is close kin to rev-vdW-DF2, so their agreement shows little, and RPBE has no dispersion, so it binds large fragments too weakly. A star marks what is adsorbed. Each fragment is alone in its cell on a clean face, where a film that grows is crowded and rough. Energies are electronic, with no zero-point energy unless they say so. The slab is Al66Ti18, with its lowest 48 atoms held, in a cell of 1.40 nm² by 27.5 Å, with a dipole correction. Its k-mesh is 2×2 shifted for structures and 3×3 shifted for energies, which are extrapolated from a Gaussian smearing of 0.2 eV. Each energy had a search for lower electronic states. rev-vdW-DF2's also tested for a magnet, and the other methods have spin only where it found one. Free molecules and solids were relaxed in rev-vdW-DF2 too, in cells and meshes of their own, and each method has one cutoff for them and the slab. Atoms count as bonded within 1.22 times the sum of their covalent radii plus 0.1 Å, and hollows of different stacking aren't told apart. Wavenumbers are with the slab held still, so by the reduced mass the stretch of a bond to one of its atoms is too low, by up to about half where that atom is much the lighter.", "search": "The learned potential PET-MAD relaxed 112 starts, which were made by docking it at random sites. It then tried 96 changes to the lowest. Another learned potential relaxed 144 more starts. DFT relaxed 5 of the proposed structures.", "known_errors": ["Against 9 binding energies of H, O and small molecules on Ru, Rh and Ir, derived from measurements, the mean absolute error was 0.33 eV (29% of the mean size) in rev-vdW-DF2, 0.49 (43%) in r²SCAN+rVV10, 0.33 (29%) in optB88-vdW and 0.29 (25%) in RPBE. In rev-vdW-DF2, all of them were too strong. RPBE's error is mostly that of NH₃ and two alkanes, which it binds too weakly or not at all. In rev-vdW-DF2, 7 differences between them of over 0.2 eV (0.61 on average) were 25% off, and 100% had the right sign. So rev-vdW-DF2 missed our pass mark (0.2 eV and 25%, with differences under 50% off and 85% right in sign). Trends between faces are barely tested. No measured case had a halogen, a precursor or a large ligand, or was on Mo or a compound.", "In all 26 whole reactions that were checked against tabulated enthalpies (of metal halides, carbonyls and RuO₄), all four methods put the way from the gaseous precursor to the film too far uphill, by a mean 1.6 to 1.9 eV a molecule (47% to 57% of the mean size). Their spread doesn't show this error, and how it's shared among the steps is unknown.", "A random 75 early fragments were searched again, about three times as hard and from another seed. In rev-vdW-DF2 that found a state over 0.1 eV lower (3% of a mean formation energy) in 6 of them, by at most 0.8 eV. The larger ones among them had had about 50 to 65 starts on PET-MAD, where later ones have 112."], "first_starts_that_became_something_else_on_PET-MAD": {"Ti(CH3CH(CH2)CH3)I2* + I*": 13, "Ti(CH3CH(CH2)CH3)I* + 2 I*": 1, "TiI3* + CH3CH(CH2)CH3*": 1}, "formation_energy_eV": {"reaction": "Ti(solid) + 4 CH4(g) + 3 HI(g) → Ti(CH3CH(CH2)CH3)I3* + 5 H2(g)", "rev-vdW-DF2": -3.11, "r²SCAN+rVV10": -3.25, "optB88-vdW": -3.36, "RPBE": -0.67, "range": "2.69 eV, 104% of their mean size (0.25 eV without RPBE)", "signs": "agree"}, "in_rev-vdW-DF2": {"bonded": "Ti to 4 Al and 1 Ti; C to 1 Al; I to 1 Al (×3)", "bonds_to_the_slab_Å": {"Ti1–Al(s)": [2.78, 2.97, 3.03, 3.08], "Ti1–Ti(s)": [2.79], "C2–Al(s)": [2.13], "I15–Al(s)": [2.71], "I16–Al(s)": [2.77], "I17–Al(s)": [2.79]}, "own_bonds_Å": {"Ti1–C2": 2.46, "C2–C5": 1.56, "C5–C7": 1.53, "C5–C11": 1.52, "Ti1–I15": 2.95, "Ti1–I16": 2.85, "Ti1–I17": 2.9}, "bader_charge_e": -1.52, "bader_charges_e": {"Ti1": 1.09, "C2": -0.69, "C5": 0.07, "C7": 0.02, "C11": 0.01, "I15": -0.65, "I16": -0.61, "I17": -0.62}, "work_function_eV": {"clean": 4.3, "with_it": 4.32}, "d_band_centre_of_the_bonded_atoms_when_clean_eV": 1.23, "moment_of_the_cell_μB": 0.46, "largest_move_of_a_slab_atom_Å": 0.19, "poses_and_their_eV_above_it_on_the_structures_mesh": [["Ti to 4 Al and 1 Ti; C to 1 Al; I to 1 Al (×3)", 0.0], ["Ti to 4 Al and 1 Ti; C to 1 Al; I to 1 Al (×3)", 0.02], ["Ti to 4 Al and 1 Ti; C to 1 Al; I to 1 Al (×2); I to 2 Al", 0.2]], "structure_Å": "Ti1 0.00 0.00 1.57; C2 1.56 -1.76 2.28; H3 0.88 -1.30 3.04; H4 2.50 -1.18 2.35; C5 1.87 -3.19 2.82; H6 2.48 -3.71 2.06; C7 2.71 -3.08 4.09; H8 3.65 -2.53 3.91; H9 2.16 -2.56 4.89; H10 2.98 -4.09 4.46; C11 0.63 -4.05 3.06; H12 -0.01 -4.13 2.17; H13 0.01 -3.64 3.88; H14 0.93 -5.07 3.35; I15 -1.63 2.14 2.78; I16 -2.09 -1.58 2.67; I17 2.10 1.70 2.63; Ti(s) -0.09 0.11 -1.22; Al(s) -1.46 -2.06 0.02; Al(s) 1.28 2.27 0.02; Al(s) 1.29 -2.03 0.18; Al(s) -1.46 2.27 0.08"}, "doubts": ["Some of these results are doubtful; see the notes after them."], "notes_on_the_results": {"doubts": ["It has a moment in r²SCAN+rVV10 that differs from rev-vdW-DF2's by over 2 μB, so that energy may include the slab's own magnetism."]}, "run_times": ["a search for a fragment's poses with the learned potential PET-MAD (101 atoms): 1,091 s on 16 vCPUs (Intel Xeon).", "relaxations with a learned potential, and not DFT (101 atoms): 37 s on one shared H100.", "rev-vdW-DF2 relaxation of a slab, 6 runs (84 to 101 atoms): 22 to 303 s each on 16 vCPUs (AMD EPYC, Intel Xeon).", "rev-vdW-DF2 single point on a slab, with a search for lower electronic states, 2 runs (84 atoms): 15 to 220 s each on 16 vCPUs (AMD EPYC).", "r²SCAN+rVV10 single point on a slab, with a search for lower electronic states (84 atoms): 85 s on 16 vCPUs (AMD EPYC).", "optB88-vdW single point on a slab, with a search for lower electronic states (84 atoms): 29 s on 16 vCPUs (AMD EPYC).", "RPBE single point on a slab, with a search for lower electronic states (84 atoms): 21 s on 16 vCPUs (AMD EPYC).", "rev-vdW-DF2 single point on a slab, with a search for lower electronic states (101 atoms): 244 s on 32 vCPUs (Intel Xeon).", "rev-vdW-DF2 force constants of an adsorbate by finite differences in the DFT code, 3 runs (101 atoms): 604 to 2,213 s each on 16 vCPUs (AMD EPYC, Intel Xeon).", "r²SCAN+rVV10 single point on a slab, with a search for lower electronic states (101 atoms): 1,014 s on 32 vCPUs (Intel Xeon).", "optB88-vdW single point on a slab, with a search for lower electronic states (101 atoms): 129 s on 32 vCPUs (Intel Xeon).", "RPBE single point on a slab, with a search for lower electronic states (101 atoms): 136 s on 32 vCPUs (Intel Xeon)."]}